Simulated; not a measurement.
{"formula": "TiTaMoCo", "space_group": "F-43m", "property": "relaxed structure and formation energy", "method": {"name": "r²SCAN", "program": "dft", "known_error": "On magnetic metals in our tests, it missed measured formation enthalpies by 0.08 eV per atom and volumes by 2% on average. Its competing phases and elements may have used any of our builds. Put on one zero, their energies agreed within 0.13 meV per atom in nine of ten, but about one magnetic run in fifty ended in another state."}, "notes": ["A learned potential took the relaxation's first steps, and DFT finished it. No distortion of lower symmetry was looked for, except any that an order of spins or orbitals brings, so the crystal may be unstable against one.", "The values with spin–orbit coupling rest on a further run, with no atom moved and the spins started along c. All the others leave it out.", "The hull is built from a list of measured and predicted phases of these elements, in the same method. Most of those were relaxed by a learned potential and then loosely by DFT, which in a few left the potential's cell as it was.", "In our tests the cohesive energies of 22 transition metals missed by 0.4 eV per atom on average, and a compound carries its elements' errors in proportion.", "The states at the Fermi level are averaged over about 0.1 eV.", "Our list of phases has no other structure of this formula, so none was compared.", "r²SCAN puts the magnetic metals Cr, Fe and Co too low in energy beside many of their compounds, so one that has been made can seem unstable, most of all where that element is among its competing phases. In our tests, the formation energies of CoSb, Co₂P, Zr₂Co, HfCo₂, FeGe, FeSi and Cr₃Si lay about 0.1 to 0.2 eV per atom above measured ones, but those of Pt's alloys with Cr or Fe (CrPt₃, FePt, FePt₃ and Fe₃Pt) lay about as far below.", "r²SCAN can give a metal moments that are too large, or that the real one lacks, and can choose the wrong order."], "structure": {"cell": {"a": 6.203}, "sites": [["Ti", "4a", 0, 0, 0], ["Ta", "4b", 0.5, 0.5, 0.5], ["Mo", "4c", 0.25, 0.25, 0.25], ["Co", "4d", 0.75, 0.75, 0.75]], "relaxed_in": "r²SCAN", "before_relaxation": {"source": "a calculated one from the Alexandria database", "space_group": "F-43m", "cell": {"a": 6.22}, "sites": [["Ti", "4a", 0, 0, 0], ["Ta", "4b", 0.5, 0.5, 0.5], ["Mo", "4c", 0.25, 0.25, 0.25], ["Co", "4d", 0.75, 0.75, 0.75]]}}, "values": {"formation_energy_eV_per_atom": -0.209, "energy_above_hull_meV_per_atom": 94, "cohesive_energy_eV_per_atom": 5.96, "band_gap_eV": 0.0, "states_at_fermi_level_per_eV_per_atom": 0.36, "unenhanced_sommerfeld_coefficient_mJ_per_K2_per_mol_of_atoms": 0.86, "density_g_per_cm3": 10.68, "volume_Å3_per_atom": 14.91, "magnetic_order": "antiferromagnetic", "kind_of_order_is_decided_in_this_method": true, "net_moment_μB_per_formula_unit": 0.0, "formation_energy_with_spin_orbit_eV_per_atom": -0.212, "band_gap_with_spin_orbit_eV": 0.0, "states_at_fermi_level_with_spin_orbit_per_eV_per_atom": 0.36, "dimensions_of_bonding": 3, "is_polar": false, "nearest_neighbours_Å": {"Ta–Co": 2.69, "Ti–Mo": 2.69}, "neighbours": {"Ti": "4 Mo at 2.69 Å, 4 Co at 2.69 Å and 6 Ta at 3.10 Å", "Ta": "4 Co at 2.69 Å, 4 Mo at 2.69 Å and 6 Ti at 3.10 Å", "Mo": "4 Ti at 2.69 Å, 4 Ta at 2.69 Å and 6 Co at 3.10 Å", "Co": "4 Ta at 2.69 Å, 4 Ti at 2.69 Å and 6 Mo at 3.10 Å"}, "lowest_mixture_of_other_formulas": [{"formula": "TiCo", "space_group": "Pm-3m", "share_of_atoms": 0.5, "formation_energy_eV_per_atom": -0.408, "structure_is_from": "the Materials Project"}, {"formula": "TaMo", "space_group": "Pm-3m", "share_of_atoms": 0.5, "formation_energy_eV_per_atom": -0.199, "structure_is_from": "OQMD"}], "energy_above_that_mixture_meV_per_atom": 94}, "notes_on_the_results": {"notes": ["The formation energy is relative to ω-Ti (lower in r²SCAN than its usual form), bcc Ta, bcc Mo and ferromagnetic fcc Co (lower in r²SCAN than its usual form)."]}, "run_times": {"relaxation_and_ground_state": ["The learned potential PET-OMat, first guess at the structure, which DFT may not use (4 atoms): 7 s on 4 vCPUs (AMD EPYC).", "r²SCAN single point, 7 runs: from 6 s (4 atoms, 6×6×6 k-mesh, spin-polarised) to 59 s (8 atoms, 720 k-points, spin-polarised) on 4 vCPUs, summing to 2.6 min.", "r²SCAN single point (16 atoms, 256 k-points, spin-polarised, light settings): 15 s on 16 vCPUs (AMD EPYC).", "r²SCAN relaxation (4 atoms, 9×9×9 k-mesh, spin-polarised, 5 steps): 12 s on 4 vCPUs (AMD EPYC).", "r²SCAN relaxation (4 atoms, 15×15×15 k-mesh, spin-polarised, 5 steps): 12 s on 16 vCPUs (AMD EPYC).", "r²SCAN single point with band energies (8 atoms, 720 k-points, bands at 186 k-points, spin-polarised): 21 s on 16 vCPUs (AMD EPYC).", "r²SCAN single point with density of states (8 atoms, 245 k-points, 1,960-point k-mesh for the density of states, spin-polarised): 20 s on 16 vCPUs (AMD EPYC).", "r²SCAN+SOC single point with density of states (8 atoms, 245 k-points, 1,960-point k-mesh for the density of states): 24 s on 16 vCPUs (AMD EPYC).", "Together these used 36 vCPU-minutes."]}}